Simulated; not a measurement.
{"formula": "Na3NdSc2Te6", "space_group": "C2/m", "property": "point defect", "of": {"defect": "Zr on Nd's site"}, "method": {"name": "DD-RSH-CAM supercell at one k-point, with the atoms held where r²SCAN+rVV10 left them after a search in PBEsol, and corrected for its size", "program": "VASP 6.6.1, with our DFT code for the band gap and the permittivities, and pydefect 0.10.1 for the correction", "known_error": "Seventeen donors' levels were 0.19 eV from measured ones on average, but the six deeper than 0.1 eV were 0.4 off and the worst 1.7."}, "notes": ["Charges from +1 to −1 were calculated, in a supercell of 48 atoms whose images lie 11.7 Å apart. There, at one mean-value k-point, away from Γ, VASP relaxed ten defect structures with PBEsol, and then, with r²SCAN+rVV10, the best at each charge that the defect held. A relaxation stops, often at its first step in the second functional, once it is predicted to gain under 4 meV more in the first or 8 meV in the second, and that gain is counted. One that runs out of steps may have up to 50 meV left. The size correction (after Kumagai and Oba) uses a static permittivity of 10.4 to 19.8 by axis.", "Where Zr has a partly filled d or f shell, its levels are less sure, since its structures and spins come from semilocal functionals, and a hybrid too can misplace such a shell.", "Each charge's spin was chosen at a k-point that splits degenerate levels, and in PBEsol unless another came close there, so a higher one may be the true one. Only the nearest neighbours are listed, so longer bonds may be left out.", "The remaining notes are on the crystal's structure and ground state.", "Nd is calculated as trivalent, with its 4f electrons held in the core, so their moment and levels are left out. Its PAW file is pslibrary's, regenerated with an added f projector that was set by agreement with VASP.", "Without spin–orbit coupling, a narrow gap in r²SCAN+rVV10 of a compound of Sb, Te, Hg or Tl can be too wide as well as too narrow.", "With spin–orbit coupling a gap in r²SCAN+rVV10 is usually too narrow, so it needn't be nearer the real one than the gap without.", "The ground state's values with spin–orbit coupling are our DFT code's without it, plus the changes that VASP finds in r²SCAN, since our DFT code can't add it with our PAW files that hold 4f electrons in the core."], "caution": "Some of these results are doubtful; see the notes after them.", "structure": {"cell": {"a": 7.481, "b": 12.965, "c": 7.824, "beta": 108.7}, "sites": [["Na", "2a", 0, 0, 0], ["Na", "4g", 0, 0.3402, 0], ["Nd", "2d", 0, 0.5, 0.5], ["Sc", "4h", 0, 0.1679, 0.5], ["Te", "4i", 0.2237, 0, 0.7283], ["Te", "8j", 0.2468, 0.1761, 0.2702]], "relaxed_in": "r²SCAN+rVV10", "starting_structure": "a calculated one from the Alexandria database"}, "values": {"host_band_gap_eV": 1.82, "stable_charges": [1, 0, -1], "transition_levels": [{"charges": "+1/0", "above_valence_band_eV": 1.19, "below_conduction_band_eV": 0.63}, {"charges": "0/-1", "above_valence_band_eV": 1.77, "below_conduction_band_eV": 0.05}]}, "ground_state": {"method": "r²SCAN+rVV10", "program": "our DFT code", "energy_above_hull_meV_per_atom": 12, "magnetic_order_without_4f_moments": "none"}, "notes_on_the_results": {"notes": ["VASP then ran DD-RSH-CAM on four of the defect's structures and on the perfect cell, with the atoms held. Those are the states that were stable in r²SCAN or might become so, with any other spin that lay lowest in PBEsol but that neither of the two could hold, and the hybrid hasn't tested any other charge. The valence-band top is the perfect cell's highest level, moved by r²SCAN's step from its k-point to the true top, and the gap of 1.8 eV is DD-RSH-CAM's by our DFT code. These values leave out spin–orbit coupling, which narrows the ground state's gap by 0.28 eV. The 4f electrons of Nd are held in the core, so any band edge, level or trapping that they would bring is left out. DD-RSH-CAM's share of exact exchange falls from 100% at short range to 13% at long range, which is the inverse of the crystal's electronic permittivity, and is half way between at 0.4 Å.", "As the Fermi level rises through the gap, the defect's charge goes from +1 to 0, then −1. (+1/0) lies 1.19 eV above the valence-band top and 0.63 eV below the conduction-band bottom. (0/−1) lies 1.77 eV above the valence-band top and 0.05 eV below the conduction-band bottom.", "Counting from the valence-band top, the study from r²SCAN+rVV10's energies, in HSE06's gap of 1.5 eV, has (+1/0) at 1.01 eV; (0/−1) at 1.39 eV. That puts (+1/0) 0.50 eV and (0/−1) 0.13 eV below HSE06's conduction-band bottom.", "At a charge of +1, it has 6 Te at 2.94 Å, where Nd had 6 Te at 3.14 Å. At a charge of 0, with one unpaired electron and 78% of the atoms' spin on one Zr, it has 6 Te at 2.99 Å, where Nd had 6 Te at 3.14 Å. At a charge of −1, with two unpaired electrons and 62% of the atoms' spin on one Zr, it has 6 Te at 3.01 Å, where Nd had 6 Te at 3.14 Å.", "The level (0/−1) lies so near the conduction-band bottom that the charge −1 may not be stable.", "The remaining notes are on the crystal's structure and ground state.", "The ground state's band edges weren't searched for again with spin–orbit coupling, so its gap with that may be too wide."]}, "run_times": {"this_property": ["Our DFT code, r²SCAN DFPT permittivity and Born charges with their ground state, 2 runs (12 atoms): 5.5 min (45 k-points, 96-point k-mesh for the field's response in a reduced basis) and 23 min (180 k-points, 640-point k-mesh for the field's response in a reduced basis) on 16 vCPUs (Intel Xeon).", "Our DFT code, RPA@r²SCAN dielectric matrix at one q-point with its ground state (12 atoms, 3 k-points, 1,499 empty bands, 150 eV screening cutoff): 42 s on 16 vCPUs (Intel Xeon).", "Our DFT code, DD-RSH-CAM single point (12 atoms, 45 k-points): 4.0 min on 16 vCPUs (Intel Xeon).", "Our DFT code, DD-RSH-CAM's screened stand-in single point with band energies (12 atoms, 45 k-points, bands at 4 k-points): 5.1 min on 16 vCPUs (Intel Xeon).", "Our DFT code, r²SCAN single point, 2 runs (12 atoms): 13 s (3×3×3 k-mesh) and 31 s (108 k-points) on 4 vCPUs (Intel Xeon).", "Our DFT code, r²SCAN single point with band energies (12 atoms, 3×3×3 k-mesh, bands at 69 k-points): 12 s on 16 vCPUs (Intel Xeon).", "Our DFT code, r²SCAN single point with band energies, 3 runs (12 atoms): from 18 s (3×3×3 k-mesh, bands at 15 k-points) to 25 s (3×3×3 k-mesh, bands at 32 k-points) on 4 vCPUs (Intel Xeon), summing to 62 s.", "Our DFT code, HSE06 single point with band energies (12 atoms, 45 k-points, bands at 4 k-points): 3.9 min on 16 vCPUs (Intel Xeon).", "Our DFT code, r²SCAN DFPT Γ-point phonons, permittivity and Born charges with their ground state (12 atoms, 45 k-points, 96-point k-mesh for the field's response in a reduced basis): 13 min on 16 vCPUs (AMD EPYC).", "pydefect, finite-size charge corrections, 17 runs: 2 to 5 s each on 4 vCPUs, summing to 43 s.", "Its runs, timed or not, include those on the perfect crystal, and the semilocal search for the defect's structures."]}}